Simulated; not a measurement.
{"formula": "NaTiVO5", "space_group": "C2/c", "property": "Bader charges", "method": {"name": "r²SCAN, with Bader's analysis of the density", "program": "our DFT code", "known_error": "In our tests on over 100 crystals, our DFT code's and VASP's mean charges of an element differed by 0.01 e in the median, and by about 0.3 e at most, in perchlorates, where our DFT code's match a calculation with all the electrons."}, "notes": ["Sites are numbered by element in the order of the structure's list, and are given only where an element's atoms differ by 0.05 e or more.", "A Bader charge is not an oxidation state: in a salt it's usually smaller, and in an alloy it also counts how the atoms share the space.", "Our own script averages the atoms' charges, and gives any maximum of the density on a bond between two like atoms of a non-metal or metalloid to those atoms.", "The remaining notes are on the crystal's structure and ground state.", "In a chromate or an alkali metal's vanadate, the gap in r²SCAN can be too wide, as four were by 15 to 23% in our tests."], "structure": {"cell": {"a": 6.831, "b": 8.861, "c": 7.143, "beta": 113.66}, "sites": [["Na", "4e", 0, 0.3205, 0.25], ["Ti", "4a", 0, 0, 0], ["V", "4e", 0, 0.6776, 0.25], ["O", "4e", 0, 0.0608, 0.25], ["O", "8f", 0.0951, 0.2095, 0.6105], ["O", "8f", 0.1947, 0.4383, 0.9094]], "relaxed_in": "r²SCAN", "starting_structure": "a calculated one from the Alexandria database"}, "values": {"mean_charges_e": {"Na": 0.9, "Ti": 2.39, "V": 2.28, "O": -1.11}, "charges_of_unlike_sites_e": {"O1": -1.15, "O2": -1.11, "O3": -1.1}, "mean_basin_volumes_Å3": {"Na": 8.7, "Ti": 6.9, "V": 7.4, "O": 15.2}}, "ground_state": {"method": "r²SCAN", "program": "our DFT code", "energy_above_hull_meV_per_atom": 5, "magnetic_order": "none"}, "run_times": {"this_property": ["Our DFT code, r²SCAN single point with Bader charges (16 atoms, 245 k-points): 8 s on 16 vCPUs (Intel Xeon)."]}}